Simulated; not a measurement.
{"formula": "CsCeHgTe3", "space_group": "Cmcm", "property": "magnetic ordering temperature, exchange couplings and magnons", "method": {"name": "r²SCAN+rVV10 fit to collinear orders' energies, with a classical Monte Carlo", "program": "The DFT code and UppASD 6.0.2", "known_error": "Our tests had too few crystals with such spins to give its error."}, "notes": ["The couplings are from the energies of collinear orders, with the relaxed crystal held. 12 runs were made, in cells of up to 24 atoms. The k-meshes have 20 to 40 points.", "The Curie–Weiss temperature is much rougher than an ordering temperature, and can have the wrong sign where couplings compete.", "With the same couplings, quantum spins S would have mean-field and Curie–Weiss temperatures (S + 1)/S times as large as these classical ones.", "The remaining notes are on the crystal's structure and ground state.", "r²SCAN leaves the 4f electron of trivalent Ce at the Fermi level, which can make an insulator a metal. A partly filled 4f shell has several states in r²SCAN, and a calculation can end in one that is up to 0.1 eV per atom above the lowest.", "r²SCAN+rVV10 can choose the wrong magnetic order, or give one to a crystal that really has none."], "caution": "Some of these results are doubtful; see the notes after them.", "structure": {"cell": {"a": 4.612, "b": 16.615, "c": 12.019}, "sites": [["Cs", "4c", 0, 0.2516, 0.25], ["Ce", "4a", 0, 0, 0], ["Hg", "4c", 0, 0.543, 0.25], ["Te", "4c", 0, 0.9343, 0.25], ["Te", "8f", 0, 0.3702, 0.5502]], "relaxed_in": "r²SCAN+rVV10", "starting_structure": "a calculated one from the Open Quantum Materials Database"}, "values": {"neel_temperature_K": null}, "ground_state": {"method": "r²SCAN+rVV10", "program": "dft", "energy_above_hull_meV_per_atom": 0, "magnetic_order": "antiferromagnetic"}, "notes_on_the_results": {"notes": ["The fit is too poor for any of the figures below to be given as a value. Such a misfit comes from couplings of more than two spins, from orbitals that are filled differently in different orders, or from longer couplings than could be fitted.", "They are fitted to E = −Σ J e·e over pairs of unit vectors, so a positive J favours parallel spins. There are 4 couplings, out to 8.6 Å, which take in those of longer bonds. Of the couplings, 3 are too small to tell from none, and taken as none. The model lacks a coupling between spins two steps apart along a row of neighbours, at 9.2 Å, which no order in a merely doubled cell can show. The fit misses the energies by 17 meV per spin, where those energies span 67 meV per spin. The spins are Ce 1.0 μB, by the orders' net moments. Spin–orbit coupling is left out, and the functional describes the f moments of Ce badly, so what follows may be far from the truth.", "The chief couplings in meV, each with the first atom's number of such neighbours and how their spins lie: Ce–Ce −8.4 (2 at 6.01 Å, opposed).", "All of one atom's couplings add up to: Ce +16.9 meV. In such a sum each counts as positive where it favours this order. In the model, parallel spins lie 17 meV per spin above this order, with the structure held.", "In the model this order is stable against every small turn, so no spiral, canting or other order lies lower.", "In a classical Monte Carlo (UppASD) it orders at 1.9 K, against 65 K in mean field. Its couplings of over a twentieth of the strongest join the spins only into chains. The Monte Carlo's figure then rests on what little holds the order together, and on the shape of the sample that was simulated, so it isn't given as a value. Whether and where the real crystal orders would also depend on quantum fluctuations and on the anisotropy, which is left out. The Curie–Weiss temperature is −65 K for these classical spins.", "Magnons, by UppASD's linear spin-wave theory without anisotropy: their band is 34 meV wide, and long waves travel at 31 km/s in the fastest direction. The long waves' speed in the slowest direction couldn't be settled.", "The remaining notes are on the crystal's structure and ground state.", "Beside the open 4f shell of trivalent Ce, the gap in r²SCAN+rVV10 usually opens at the 4f levels, and one of this size was typically a third of HSE06's in our tests."]}, "run_times": {"this_property": ["r²SCAN+rVV10 single point, 11 runs (spin-polarised): from 57 s to 19 min (both of those: 24 atoms, 24 k-points) on 16 vCPUs, summing to 50 min.", "r²SCAN+rVV10 single point (12 atoms, 40 k-points, spin-polarised): 13 min on 4 vCPUs (Intel Xeon).", "UppASD, classical Heisenberg Monte Carlo temperature scan with the model's ground state and spin waves (4 spins and 4 couplings per cell, supercells of some thousands of spins): 17 s on 16 vCPUs (Intel Xeon).", "Together these used 14 vCPU-hours."]}}